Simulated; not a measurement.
{"formula": "Ba3In2O5F2", "space_group": "I4/mmm", "property": "relaxed structure and formation energy", "method": {"name": "r²SCAN", "program": "dft", "known_error": "On oxides and halides in our tests, it missed measured formation enthalpies by 0.07 eV per atom and volumes by 1% on average. Its competing phases and elements may have used any of our builds. Put on one zero, their energies agreed within 0.13 meV per atom in nine of ten, but about one magnetic run in fifty ended in another state."}, "notes": ["A learned potential took the relaxation's first steps, and DFT finished it. No distortion of lower symmetry was looked for, except any that an order of spins or orbitals brings, so the crystal may be unstable against one.", "The hull is built from a list of measured and predicted phases of these elements, in the same method. Most of those were relaxed by a learned potential and then loosely by DFT, which in a few left the potential's cell as it was.", "A label such as Ba1 counts that element's sites, in the structure's order.", "The formation energy is relative to bcc Ba, tetragonal In, O₂ molecules and F₂ molecules.", "Our list of phases has no other structure of this formula, so none was compared.", "The gap of an oxide of Zn, Cd, In or tetravalent Sn in r²SCAN is often half the real one."], "values": {"formation_energy_eV_per_atom": -2.787, "energy_above_hull_meV_per_atom": 10, "cohesive_energy_eV_per_atom": 5.03, "band_gap_eV": 2.42, "gap_is_direct": false, "least_direct_gap_eV": 3.35, "density_g_per_cm3": 6.29, "volume_Å3_per_atom": 16.7, "magnetic_order": "none", "dimensions_of_bonding": 3, "is_polar": false, "nearest_neighbours_Å": {"In–O": 2.09, "In–F": 2.55, "Ba–O": 2.67}, "neighbours": {"Ba1": "12 O (4 at 2.97 and 8 at 3.16 Å) [BaO₁₂ cuboctahedron]", "Ba2": "4 O at 2.67 Å and 5 F (1 at 2.72 and 4 at 3.03 Å)", "In": "5 O (1 at 2.09 and 4 at 2.12 Å) and 1 F at 2.55 Å [InO₅ square pyramid]", "O1": "2 In at 2.09 Å (180° apart) and 4 Ba at 2.97 Å", "O2": "2 In at 2.12 Å (165° apart) and 4 Ba (2 at 2.67 and 2 at 3.16 Å)", "F": "1 In at 2.55 Å and 5 Ba (1 at 2.72 and 4 at 3.03 Å)"}, "shortest_distances_of_other_pairs_Å": {"Ba–In": 3.54}, "lowest_mixture_of_other_formulas": [{"formula": "Ba2InO3F", "space_group": "P4/nmm", "share_of_atoms": 0.583, "formation_energy_eV_per_atom": -2.812, "structure_is_from": "the Materials Project"}, {"formula": "BaIn2O4", "space_group": "P2_1/m", "share_of_atoms": 0.292, "formation_energy_eV_per_atom": -2.17, "structure_is_from": "OQMD"}, {"formula": "BaF2", "space_group": "Fm-3m", "share_of_atoms": 0.125, "formation_energy_eV_per_atom": -4.183, "structure_is_from": "the Materials Project"}], "energy_above_that_mixture_meV_per_atom": 10}, "structure": {"cell": {"a": 4.2, "c": 22.729}, "sites": [["Ba", "2a", 0, 0, 0], ["Ba", "4e", 0, 0, 0.1765], ["In", "4e", 0, 0, 0.4082], ["O", "2b", 0, 0, 0.5], ["O", "8g", 0, 0.5, 0.1039], ["F", "4e", 0, 0, 0.296]], "relaxed_in": "r²SCAN", "before_relaxation": {"source": "a calculated one from the Materials Project", "space_group": "I4/mmm", "cell": {"a": 4.249, "c": 23.191}, "sites": [["Ba", "2a", 0, 0, 0], ["Ba", "4e", 0, 0, 0.1762], ["In", "4e", 0, 0, 0.4089], ["O", "2b", 0, 0, 0.5], ["O", "8g", 0, 0.5, 0.1037], ["F", "4e", 0, 0, 0.2949]]}}, "notes_on_the_results": {"notes": ["Through its 12 O, Ba1 shares faces with 6 Ba and 8 In, and corners with 12 Ba. Through its 4 O and 5 F, Ba2 shares faces with 5 Ba and 4 In, edges with 4 Ba, and corners with 8 Ba and 1 In. Through its 5 O and 1 F, In shares faces with 8 Ba, and corners with 1 Ba and 5 In (In–O–In 165 to 180°).", "The relaxed crystal is itself among the listed phases, one from the Materials Project, and the Materials Project or the COD lists a sample in its space group.", "No moments survive from a start with parallel spins.", "The band gap is indirect, from the zone-boundary point k = (0.5, 0.5, 0) to Γ. The least direct gap lies at Γ. Here k is in the reciprocal axes of the conventional cell."]}, "run_times": {"relaxation_and_ground_state": ["r²SCAN single point, 2 runs (12 atoms): 11 s (49 k-points, spin-polarised) and 13 s (243 k-points) on 4 vCPUs (AMD EPYC).", "r²SCAN relaxation (12 atoms, 49 k-points, 6 steps): 9 s on 4 vCPUs (AMD EPYC).", "r²SCAN single point with band energies, 2 runs (12 atoms, 49 k-points): 8 s (bands at 16 k-points) and 13 s (bands at 47 k-points) on 4 vCPUs (AMD EPYC).", "Together these used 3.6 vCPU-minutes."]}}